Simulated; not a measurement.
{"formula": "ScPd5Zn2", "space_group": "I4/mmm", "property": "electric field gradients and quadrupole couplings", "method": {"name": "r²SCAN", "program": "our DFT code", "known_error": "In our tests on 74 crystals, 83 quadrupole couplings of various elements lay typically 10% from the measured ones, and within 25% four times in five, though small ones can be far off."}, "notes": ["The gradients are for atoms at rest. Vzz is the tensor's principal value of largest size. A coupling is the size of eQVzz/h, for the isotope's tabulated quadrupole moment Q (Stone, IAEA, INDC(NDS)-0833, 2021). A site's number counts its element's sites in the structure's order."], "caution": "Some of these results are doubtful; see the notes after them.", "structure": {"cell": {"a": 4.063, "c": 14.408}, "sites": [["Sc", "2a", 0, 0, 0], ["Pd", "2b", 0, 0, 0.5], ["Pd", "8g", 0, 0.5, 0.1364], ["Zn", "4e", 0, 0, 0.2516]], "relaxed_in": "r²SCAN", "starting_structure": "a calculated one from the Alexandria database"}, "values": {"sites": {"Sc": {"Vzz_1e21_V_per_m2": -0.68, "asymmetry": 0.0, "Vzz_axis": "along c", "isotope": "45Sc", "quadrupole_coupling_size_MHz": 3.6, "highest_NQR_line_MHz": 0.772}, "Pd1": {"Vzz_1e21_V_per_m2": -9.31, "asymmetry": 0.0, "isotope": "105Pd", "quadrupole_coupling_size_MHz": 149, "highest_NQR_line_MHz": 44.6}, "Pd2": {"Vzz_1e21_V_per_m2": -5.96, "asymmetry": 0.86, "isotope": "105Pd", "quadrupole_coupling_size_MHz": 95.1, "highest_NQR_line_MHz": 25.7}, "Zn": {"Vzz_1e21_V_per_m2": -2.05, "asymmetry": 0.0, "isotope": "67Zn", "quadrupole_coupling_size_MHz": 6.05, "highest_NQR_line_MHz": 1.82}}}, "ground_state": {"method": "r²SCAN", "program": "our DFT code", "energy_above_hull_meV_per_atom": 7, "magnetic_order": "none"}, "notes_on_the_results": {"notes": ["The gradient at Pd1 and Pd2 is what is left of large parts that cancel. In our repeats of gradients over 0.3 × 10²¹ V/m² that passed our other checks, our DFT code's and VASP's sizes differed by over a quarter at 3 of 36 sites of Pd and 12 of 55 of Pt.", "At Pd1, Pd2 and Zn, a coarser mesh of k-points may change the gradient by up to a quarter, or by 0.04 × 10²¹ V/m² where it is small.", "Where the asymmetry is near 1, Vzz's sign and axis say little."]}, "run_times": {"this_property": ["Our DFT code, r²SCAN single point with electric field gradients (8 atoms, 3,200 k-points): 12 s on 16 vCPUs (AMD EPYC).", "Our DFT code, r²SCAN single point with electric field gradients (8 atoms, 1,728 k-points): 33 s on 4 vCPUs (AMD EPYC).", "Together these used 5.4 vCPU-minutes."]}}